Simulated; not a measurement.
{"formula": "Ag5OF5", "space_group": "C2/m", "property": "relaxed structure and formation energy", "method": {"name": "r²SCAN", "program": "dft", "known_error": "On oxides and halides in our tests, it missed measured formation enthalpies by 0.07 eV per atom and volumes by 1% on average. Its competing phases and elements may have used one too. Put on one zero, their energies agreed within 0.13 meV per atom in nine of ten, but about one magnetic run in fifty ended in another state."}, "notes": ["A learned potential took the relaxation's first steps, and DFT finished it. No distortion of lower symmetry was looked for, except any that an order of spins or orbitals brings, so the crystal may be unstable against one.", "The hull is built from a list of measured and predicted phases of these elements, in the same method. Most of those were relaxed by a learned potential and then loosely by DFT, which in a few left the potential's cell as it was.", "In our tests the cohesive energies of 22 transition metals missed by 0.4 eV per atom on average, and a compound carries its elements' errors in proportion.", "The states at the Fermi level are averaged over about 0.1 eV.", "A label such as Ag1 counts that element's sites, in the structure's order.", "The formation energy is relative to fcc Ag, O₂ molecules and F₂ molecules.", "Our list of phases has no other structure of this formula, so none was compared.", "Without a U, r²SCAN can turn an insulating oxide or halide with moments into a metal.", "r²SCAN can give a metal moments that are too large, or that the real one lacks, and can choose the wrong order."], "caution": "Some of these results are doubtful; see the notes after them.", "values": {"formation_energy_eV_per_atom": -0.993, "energy_above_hull_meV_per_atom": 63, "cohesive_energy_eV_per_atom": 2.96, "band_gap_eV": 0.0, "states_at_fermi_level_per_eV_per_atom": 0.3, "unenhanced_sommerfeld_coefficient_mJ_per_K2_per_mol_of_atoms": 0.71, "density_g_per_cm3": 6.54, "volume_Å3_per_atom": 15.02, "magnetic_order": "antiferromagnetic", "kind_of_order_is_decided_in_this_method": false, "net_moment_μB_per_formula_unit": 0.0, "dimensions_of_bonding": 3, "is_polar": false, "nearest_neighbours_Å": {"Ag–O": 2.2, "Ag–F": 2.26}, "neighbours": {"Ag1": "4 F (2 at 2.38 and 2 at 2.60 Å) and 2 O at 2.45 Å [AgF₄O₂ octahedron, angles 79 to 101°]", "Ag2 and Ag3": "1 O at 2.20 to 2.25 Å and 5 F at 2.26 to 2.49 Å [AgOF₅ octahedron, angles 81 to 98°]", "O": "6 Ag (2 at 2.20, 2 at 2.25 and 2 at 2.45 Å)", "F1": "4 Ag (2 at 2.26 and 2 at 2.36 Å)", "F2 and F3": "5 Ag at 2.26 to 2.60 Å"}, "shortest_distances_of_other_pairs_Å": {"Ag–Ag": 3.09}, "lowest_mixture_of_other_formulas": [{"formula": "AgF", "space_group": "P6_3/mmc", "share_of_atoms": 0.909, "formation_energy_eV_per_atom": -1.159, "structure_is_from": "our own calculations"}, {"formula": "O2", "space_group": "C2/m", "share_of_atoms": 0.091, "formation_energy_eV_per_atom": -0.028, "structure_is_from": "the Materials Project"}], "energy_above_that_mixture_meV_per_atom": 63}, "structure": {"cell": {"a": 10.681, "b": 4.904, "c": 6.642, "beta": 108.25}, "sites": [["Ag", "2a", 0, 0, 0], ["Ag", "4i", 0.3426, 0, 0.6828], ["Ag", "4i", 0.3533, 0, 0.1691], ["O", "2b", 0, 0.5, 0], ["F", "2d", 0, 0.5, 0.5], ["F", "4i", 0.1771, 0, 0.8549], ["F", "4i", 0.2018, 0, 0.3431]], "relaxed_in": "r²SCAN", "before_relaxation": {"source": "a calculated one from the Alexandria database", "space_group": "C2/m", "cell": {"a": 10.916, "b": 4.974, "c": 6.772, "beta": 107.34}, "sites": [["Ag", "2a", 0, 0, 0], ["Ag", "4i", 0.3415, 0, 0.6859], ["Ag", "4i", 0.3572, 0, 0.1724], ["O", "2b", 0, 0.5, 0], ["F", "2d", 0, 0.5, 0.5], ["F", "4i", 0.1742, 0, 0.8688], ["F", "4i", 0.2099, 0, 0.3455]]}}, "notes_on_the_results": {"notes": ["Through its 2 O and 4 F, Ag1 shares edges with 10 Ag, and corners with 6 Ag (Ag–F/O–Ag 167 to 180°). Through its 1 O and 5 F, Ag2 shares edges with 9 Ag, and corners with 6 Ag (Ag–O/F–Ag 159 to 180°). Through its 1 O and 5 F, Ag3 shares edges with 10 Ag, and corners with 4 Ag (Ag–O/F–Ag 165 to 180°).", "The AgF in the mixture lies 20 meV per atom below a measured form, which is in space group Fm-3m (COD 9008598).", "The magnetic order is undecided, since the lowest states are too close to rank with confidence."]}, "run_times": {"relaxation_and_ground_state": ["The learned potential PET-MAD, first guess at the structure, which DFT may not use (11 atoms): 11 s on 4 vCPUs (AMD EPYC).", "r²SCAN single point, 25 runs (11 atoms): from 11 s (120 k-points, light settings) to 44 s (120 k-points, spin-polarised, light settings) on 4 vCPUs (AMD EPYC), summing to 10 min.", "r²SCAN single point, 28 runs (spin-polarised): from 6 s (22 atoms, 60 k-points, light settings) to 28 s (22 atoms, 288 k-points) on 16 vCPUs (AMD EPYC), summing to 5.8 min.", "r²SCAN relaxation, 2 runs (spin-polarised): 27 s (11 atoms, 240 k-points, 7 steps) and 91 s (22 atoms, 288 k-points, 8 steps) on 16 vCPUs (AMD EPYC).", "r²SCAN single point with band energies (22 atoms, 288 k-points, bands at 232 k-points, spin-polarised): 80 s on 16 vCPUs (AMD EPYC).", "Together these used 3.1 vCPU-hours."]}}